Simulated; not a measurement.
{"formula": "HfTi2N4", "space_group": "Cmcm", "property": "relaxed structure and formation energy", "method": {"name": "r²SCAN", "program": "dft", "known_error": "On compounds other than oxides and halides in our tests, it missed measured formation enthalpies by 0.06 eV per atom and volumes by 1.6% on average. Its competing phases and elements may have used any of our builds. Put on one zero, their energies agreed within 0.13 meV per atom in nine of ten, but about one magnetic run in fifty ended in another state."}, "notes": ["A learned potential took the relaxation's first steps, and DFT finished it. No distortion of lower symmetry was looked for, except any that an order of spins or orbitals brings, so the crystal may be unstable against one.", "The values with spin–orbit coupling rest on a further run, with no atom moved. All the others leave it out.", "The hull is built from a list of measured and predicted phases of these elements, in the same method. Most of those were relaxed by a learned potential and then loosely by DFT, which in a few left the potential's cell as it was.", "In our tests the cohesive energies of 22 transition metals missed by 0.4 eV per atom on average, and a compound carries its elements' errors in proportion.", "The states at the Fermi level are averaged over about 0.1 eV.", "A label such as N1 counts that element's sites, in the structure's order.", "The formation energy is relative to hcp Hf, ω-Ti (lower in r²SCAN than its usual form) and N₂ molecules.", "Our list of phases has no other structure of this formula, so none was compared."], "caution": "Some of these results are doubtful; see the notes after them.", "values": {"formation_energy_eV_per_atom": -1.735, "energy_above_hull_meV_per_atom": 27, "cohesive_energy_eV_per_atom": 6.72, "band_gap_eV": 0.0, "states_at_fermi_level_per_eV_per_atom": 0.06, "unenhanced_sommerfeld_coefficient_mJ_per_K2_per_mol_of_atoms": 0.13, "density_g_per_cm3": 7.62, "volume_Å3_per_atom": 10.28, "magnetic_order": "none", "formation_energy_with_spin_orbit_eV_per_atom": -1.734, "band_gap_with_spin_orbit_eV": 0.0, "states_at_fermi_level_with_spin_orbit_per_eV_per_atom": 0.06, "dimensions_of_bonding": 3, "is_polar": false, "nearest_neighbours_Å": {"Ti–N": 2.0, "Hf–N": 2.12}, "neighbours": {"Hf": "8 N (2 at 2.12, 4 at 2.28 and 2 at 2.74 Å), 2 Hf at 2.96 Å and 10 Ti (2 at 3.04, 4 at 3.35 and 4 at 3.53 Å) [1 more N at 3.35 Å]", "Ti": "6 N at 2.00 to 2.12 Å, 5 Ti (1 at 2.93, 2 at 2.96 and 2 at 3.08 Å) and 5 Hf (1 at 3.04, 2 at 3.35 and 2 at 3.53 Å) [TiN₆ octahedron, angles 85 to 95°]", "N1": "4 Ti at 2.08 Å and 2 Hf at 2.74 Å", "N2": "2 Ti at 2.00 Å and 2 Hf at 2.12 Å", "N3": "3 Ti (2 at 2.05 and 1 at 2.12 Å) and 2 Hf at 2.28 Å"}, "lowest_mixture_of_other_formulas": [{"formula": "Ti8N9", "space_group": "P-1", "share_of_atoms": 0.607, "formation_energy_eV_per_atom": -1.872, "structure_is_from": "our own calculations"}, {"formula": "Hf3N4", "space_group": "Pnma", "share_of_atoms": 0.333, "formation_energy_eV_per_atom": -1.873, "structure_is_from": "the Materials Project"}, {"formula": "N2", "space_group": "Pa-3", "share_of_atoms": 0.059, "formation_energy_eV_per_atom": -0.016, "structure_is_from": "the Materials Project"}], "energy_above_that_mixture_meV_per_atom": 27}, "structure": {"cell": {"a": 2.963, "b": 9.745, "c": 9.97}, "sites": [["Hf", "4c", 0, 0.1157, 0.25], ["Ti", "8f", 0, 0.3684, 0.0707], ["N", "4a", 0, 0, 0], ["N", "4c", 0, 0.4595, 0.25], ["N", "8f", 0, 0.2688, 0.6186]], "relaxed_in": "r²SCAN", "before_relaxation": {"source": "a calculated one from the Alexandria database", "space_group": "Cmcm", "cell": {"a": 2.973, "b": 9.789, "c": 10.009}, "sites": [["Hf", "4c", 0, 0.1166, 0.25], ["Ti", "8f", 0, 0.3688, 0.0709], ["N", "4a", 0, 0, 0], ["N", "4c", 0, 0.4594, 0.25], ["N", "8f", 0, 0.269, 0.6197]]}}, "notes_on_the_results": {"notes": ["Through its 8 N, Hf shares faces with 2 Hf, edges with 10 Ti, and corners with 2 Hf and 4 Ti. Through its 6 N, Ti shares edges with 5 Hf and 5 Ti, and corners with 2 Hf and 3 Ti (Ti–N–Ti 127 to 180°).", "No lower state came from starting with parallel spins.", "It has no gap, as the valence and conduction bands overlap, by at least 0.44 eV.", "With spin–orbit coupling it has no gap, as the valence and conduction bands overlap by at least 0.43 eV. Without it there is none, as they overlap by at least 0.44 eV. The two overlaps come from different k-points, so a change in them needn't all be the coupling's.", "Its bands, in r²SCAN, touch or overlap only slightly, and that functional can close a real gap."]}, "run_times": {"relaxation_and_ground_state": ["The learned potential PET-MAD, first guess at the structure, which DFT may not use (14 atoms): 11 s on 4 vCPUs (Intel Xeon).", "r²SCAN single point, 4 runs (14 atoms): from 7 s (240 k-points, light settings) to 18 s (240 k-points, spin-polarised, light settings) on 4 vCPUs (AMD EPYC), summing to 53 s.", "r²SCAN single point (14 atoms, 640 k-points): 10 s on 16 vCPUs (AMD EPYC).", "r²SCAN relaxation (14 atoms, 324 k-points, 7 steps): 10 s on 16 vCPUs (AMD EPYC).", "r²SCAN single point with band energies, 2 runs (14 atoms, 324 k-points): 10 s (bands at 274 k-points) and 34 s (bands at 951 k-points) on 16 vCPUs (AMD EPYC).", "r²SCAN single point with band energies, 2 runs (14 atoms, 324 k-points): 9 s (bands at 11 k-points) and 15 s (bands at 7 k-points) on 4 vCPUs (AMD EPYC).", "r²SCAN single point with density of states (14 atoms, 180 k-points, 1,440-point k-mesh for the density of states): 11 s on 16 vCPUs (AMD EPYC).", "r²SCAN+SOC single point with density of states (14 atoms, 180 k-points, 1,440-point k-mesh for the density of states): 34 s on 16 vCPUs (AMD EPYC).", "r²SCAN+SOC single point with band energies (14 atoms, 180 k-points, bands at 13 k-points): 15 s on 16 vCPUs (AMD EPYC).", "Together these used 39 vCPU-minutes."]}}